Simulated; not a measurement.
{"formula": "Zr4FeNiAs2", "space_group": "Pm", "property": "Bader charges", "method": {"name": "r²SCAN, with Bader's analysis of the density", "program": "our DFT code", "known_error": "In our tests on over 100 crystals, our DFT code's and VASP's mean charges of an element differed by 0.01 e in the median, and by about 0.3 e at most, in perchlorates, where our DFT code's match a calculation with all the electrons."}, "notes": ["Sites are numbered by element in the order of the structure's list, and are given only where an element's atoms differ by 0.05 e or more.", "A Bader charge is not an oxidation state: in a salt it's usually smaller, and in an alloy it also counts how the atoms share the space.", "Our own script averages the atoms' charges, and gives any maximum of the density on a bond between two like atoms of a non-metal or metalloid to those atoms.", "Electrons between the atoms, as in an electride, count as an atom's unless the density has a maximum there.", "The remaining notes are on the crystal's structure and ground state.", "r²SCAN puts the magnetic metals Cr, Fe and Co too low in energy beside many of their compounds, so one that has been made can seem unstable, most of all where that element is among its competing phases.", "r²SCAN can give a metal moments that are too large, or that the real one lacks, and can choose the wrong order."], "caution": "The crystal's structure or ground state is in some doubt; see the notes after the results.", "structure": {"cell": {"a": 5.372, "b": 3.719, "c": 7.622, "beta": 110.08}, "sites": [["Zr", "1a", 0, 0, 0], ["Zr", "1a", 0.4718, 0, 0.483], ["Zr", "1b", 0.0643, 0.5, 0.6452], ["Zr", "1b", 0.5426, 0.5, 0.1292], ["Fe", "1a", 0.3911, 0, 0.8585], ["Ni", "1b", 0.1363, 0.5, 0.2768], ["As", "1a", 0.9063, 0, 0.3534], ["As", "1b", 0.6356, 0.5, 0.7751]], "relaxed_in": "r²SCAN", "starting_structure": "a calculated one from the Open Quantum Materials Database"}, "values": {"mean_charges_e": {"Zr": 1.43, "Fe": -1.22, "Ni": -1.38, "As": -1.57}, "charges_of_unlike_sites_e": {"Zr1": 1.45, "Zr2": 1.46, "Zr3": 1.4, "Zr4": 1.42, "As1": -1.51, "As2": -1.63}, "mean_basin_volumes_Å3": {"Zr": 15.2, "Fe": 18.7, "Ni": 18.5, "As": 22.5}}, "ground_state": {"method": "r²SCAN", "program": "our DFT code", "energy_above_hull_meV_per_atom": 67, "magnetic_order": "antiferromagnetic"}, "notes_on_the_results": {"notes": ["The remaining notes are on the crystal's structure and ground state.", "In its magnetic order, a distortion shifts atoms by up to 0.04 Å, which is averaged out in the structure that is given."]}, "run_times": {"this_property": ["Our DFT code, r²SCAN single point with Bader charges (32 atoms, 192 k-points, spin-polarised): 8.2 min on 16 vCPUs (AMD EPYC)."]}}